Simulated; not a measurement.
{"formula": "CaCuP2O7", "space_group": "P2_1/c", "property": "surface energy and band edges", "of": {"face": "(0 0 1)", "termination": "half a plane of O, with P at 1.39 Å, O at 1.56 Å, O at 1.77 Å, half a plane of O at 2.44 Å and Cu at 2.58 Å beneath it as cut"}, "method": {"name": "r²SCAN on a slab, with HSE06 for the band edges that are marked so", "program": "dft", "known_error": "Magnets with a gap are untested, and on ten faces of other crystals ionisation energies were on average 0.8 eV too low in r²SCAN and 0.4 eV off in HSE06, and up to 1.7 and 1.1 too low."}, "notes": ["The slab was started in the crystal's magnetic order, and no other was tried at the face.", "The band edges are the crystal's own, and leave out the face's states in the gap.", "The moments are sizes, for each element's outermost atoms, however deep those lie. Each is within a sphere whose radius is about 0.4 of its atom's shortest bond, so a change in that bond at the face changes the value by that alone.", "The cut isn't flat, but goes round some atoms.", "The cut breaks 9.5 Cu–O (1.99 to 2.23 Å) and 4.8 Ca–O (2.47 Å) bonds per nm², for the two new faces together.", "The slab's atoms weren't shaken in DFT, so any distortion that orders the orbitals at the face may have been missed. In our tests with a U on six faces whose ions have a choice of orbitals, shaking lowered two surface energies, by 12 and 23%.", "The slab is bare and stoichiometric. A learned potential (PET-OMat) chose its cut and starting positions, from which r²SCAN relaxed it, with its middle held. A reconstruction may have been missed.", "The remaining notes are on the crystal's structure and ground state.", "r²SCAN can choose the wrong magnetic order, or give one to a crystal that really has none."], "caution": "The crystal's structure or ground state is in some doubt; see the notes after the results.", "structure": {"cell": {"a": 5.233, "b": 8.035, "c": 13.256, "beta": 111.72}, "sites": [["Ca", "4e", 0.0126, 0.1786, 0.2242], ["Cu", "4e", 0.3163, 0.64, 0.6109], ["P", "4e", 0.3265, 0.2011, 0.0148], ["P", "4e", 0.4108, 0.0277, 0.6643], ["O", "4e", 0.1158, 0.1851, 0.9018], ["O", "4e", 0.1782, 0.0434, 0.7054], ["O", "4e", 0.2517, 0.1021, 0.0995], ["O", "4e", 0.3108, 0.1059, 0.5455], ["O", "4e", 0.3303, 0.6229, 0.7657], ["O", "4e", 0.3738, 0.6653, 0.4716], ["O", "4e", 0.498, 0.6496, 0.1547]], "relaxed_in": "r²SCAN", "starting_structure": "a measured one from the Crystallography Open Database", "slab": {"atoms": 88, "thickness_A": 24.6, "surface_cell": {"a": 5.23, "b": 8.04, "gamma": 90.0}}}, "values": {"surface_energy_J_per_m2": 0.92, "ionisation_energy_eV": 9.56, "electron_affinity_eV": 7.99, "ionisation_energy_hse06_eV": 11.34, "electron_affinity_hse06_eV": 7.05, "gap_at_face_eV": 0.88, "filled_surface_states_above_valence_top_eV": 0.68, "tensile_surface_stress_averaged_over_directions_N_per_m": 2.2, "outer_atoms_move_out_from_slab_middle_A": {"O": 0.04}, "moment_within_spheres_of_topmost_atoms_μB": {"Cu": 0.58}, "their_moment_within_spheres_in_the_crystal_μB": {"Cu": 0.72}}, "ground_state": {"method": "r²SCAN", "program": "dft", "energy_above_hull_meV_per_atom": 0, "magnetic_order": "antiferromagnetic"}, "notes_on_the_results": {"notes": ["Another cut of this face gives 0.83 J/m².", "The remaining notes are on the crystal's structure and ground state.", "Learned potentials relaxed some other structures of this formula and put them higher, and DFT didn't calculate them, so one may still be lower.", "Without a U, the gap in r²SCAN of a compound with moments on an open d shell can be several times too narrow."]}, "run_times": {"this_property": ["The learned potential PET-OMat, first guess at the structure, which DFT may not use (44 atoms): 13 s on 4 vCPUs (AMD EPYC).", "The learned potential PET-OMat, screening and relaxations of candidate slabs, 4 runs: from 2.6 min (at most 96 atoms, 1 face) to 21 min (at most 200 atoms, 11 faces) on 16 vCPUs (AMD EPYC), summing to 32 min.", "r²SCAN relaxation in a fixed cell, 9 runs (spin-polarised, cell with vacuum): from 43 s (44 atoms, 8 k-points, 6 steps) to 7.3 min (132 atoms, 21 k-points, 9 steps) on 16 vCPUs (AMD EPYC), summing to 28 min.", "r²SCAN single point, 16 runs (spin-polarised): from 16 s (44 atoms, 24 k-points) to 9.6 min (132 atoms, 55 k-points, cell with vacuum) on 16 vCPUs (AMD EPYC), summing to 36 min.", "r²SCAN single point with band energies, 5 runs (spin-polarised): from 18 s (44 atoms, 16 k-points, bands at 1 k-point) to 15 min (220 atoms, 6 k-points, bands at 17 k-points, cell with vacuum) on 16 vCPUs (AMD EPYC), summing to 37 min.", "HSE06 single point with band energies (44 atoms, 16 k-points, bands at 1 k-point, spin-polarised): 68 s on 32 vCPUs (AMD EPYC).", "HSE06 single point, 4 runs (spin-polarised, cell with vacuum): from 1.8 min (44 atoms, 6 k-points) to 22 min (88 atoms, 8 k-points) on 16 vCPUs (AMD EPYC), summing to 32 min.", "Together these used 45 vCPU-hours.", "These runs were for 4 cuts of its faces together."]}}